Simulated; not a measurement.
{"formula": "EuS", "space_group": "Fm-3m", "property": "the elastic constants, and the bulk, shear and Young's moduli", "method": {"name": "small strains, starting from the crystal as relaxed in vdW-DF3-opt2", "program": "VASP 6.6.1", "run_in": "vdW-DF3-opt2", "as_run": ["VASP strained the relaxed crystal, in vdW-DF3-opt2."], "in_general": "The cell is strained slightly along each independent direction, its atoms are relaxed, and the elastic constants are read from the stresses, in the ground state's own method and magnetic order. The moduli are Hill's means for a dense polycrystal at 0 K. They say how a perfect crystal gives at first, and nothing of when it yields or breaks. Our DFT code, VASP or ABINIT gives the forces and stresses, and our own scripts fit the constants to them. Outside our DFT code they also relax the atoms, and they correct VASP's stress for its cutoff.", "caveats": ["The ground state's runs didn't search the filling of the open d or f shell, so a state of lower energy, perhaps with a gap, may have been missed."]}, "notes": ["VASP strained the relaxed crystal, in vdW-DF3-opt2."], "values": {"bulk_modulus_in_GPa": 59, "shear_modulus_in_GPa": 43, "Young's_modulus_in_GPa": 104}, "structure": {"cell": {"a": 5.781}, "sites": [["Eu", "4a", 0, 0, 0], ["S", "4b", 0.5, 0.5, 0.5]], "relaxed_in": "vdW-DF3-opt2", "starting_structure": "a measured one from the Crystallography Open Database"}, "notes_on_the_results": {"notes": ["Elastic constants in GPa (atoms relaxed under strains of about 2%): C₁₁ = 159, C₁₂ = 8.9, C₄₄ = 28.8.", "A polycrystal, by Hill's mean: bulk modulus 59.1 GPa, shear modulus 42.8 GPa, Young's modulus 104 GPa, Poisson's ratio 0.21."]}, "run_times": {"this_calculation": ["The learned potential PET-OMat, finite-difference Hessian to precondition DFT's relaxation, 3 runs (2 atoms): 1 s each on 4 vCPUs (AMD EPYC), summing to 3 s.", "VASP, vdW-DF3-opt2 relaxation in a fixed cell for the elastic constants, 3 runs (2 atoms, 20×20×20 k-mesh, spin-polarised, 1 step): 3.6 to 5.4 min each on 16 vCPUs (AMD EPYC), summing to 13 min.", "Together these used 3.6 vCPU-hours."]}}